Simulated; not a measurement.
{"material": "amorphous Nb₀.₇La₀.₃O₂.₂ on 4H-SiC", "family": "amorphous insulators on GaN and silicon carbide", "design": {"channel": "4H-SiC", "host": "Nb", "guest": "La", "share": 0.3, "nitrogen": 0}, "what": "one periodic stack of amorphous Nb₀.₇La₀.₃O₂.₂ and 4H-SiC(0001), with two interfaces", "formula": "La9Nb21C120H24O78Si120", "method": "Quenched from the melt with the learned potential PET-MAD, and partly relaxed in r²SCAN with the channel's inner planes held. The barriers use this stack's line-up, HSE06 edges for the channel, and dielectric-dependent PBE0 edges for the vibrating glass. The channel is two mirrored halves, whose backs are capped with hydrogen and face each other across a gap.", "check_against_measurements": {"summary": "Barriers for holes were compared with 18 photoemission values from three groups, mostly of simple oxides on GaN. A change of insulator within one group's values was 0.63 eV off, against 1.03 eV for predicting no change, but among the metal oxides alone it was hardly better than predicting no change. Barriers for electrons failed the same check (1.6 eV off, no better than no change), and oxynitrides, the interface's own dipole and the other properties are unchecked.", "properties": {"barrier for holes": {"bar": "missed, with an error in a change of 0.63 eV, where 0.5 was allowed and predicting no change gives 1.03", "least_change_taken_as_resolved": "0.65 eV"}}, "failed": {"barrier for electrons": "an error in a change of 1.63 eV, against a bar of 0.50 and 1.60 for predicting no change"}}, "known_limit": "Against 12 measured cases on GaN and SiC, ten of this method's conduction edges were within about 0.8 eV, as often high as low. MgO's was about 3 eV too low, and that of an oxide of Al and Ti 1.5 eV too high. So a change in the barrier for electrons between insulators was no better than predicting none.", "caveats": ["By our own rule, a cell is partly crystallised if its cations' strongest Bragg peak is over half a perfect crystal's. Glassy ones have 0.15 to 0.4 of it, and some lie between.", "The hybrid's gaps of these glasses can miss those of real films by about 2 eV either way. Silica's is 9.9 eV against a measured 8.9 (Afanas'ev and Stesmans, 2000), and MgO's barriers on GaN are 2.3 eV for holes and 0.1 for electrons, against a measured 1.2 and 2.8 (Supardan and colleagues, 2019)."], "quench_ps": 13.8, "partly_crystallised": false, "strongest_bragg_peak_of_the_cations": 0.261, "barriers_ev": {"electrons": -0.134, "holes": 2.4}, "r2scan_gap_at_one_k_point_ev": 1.806, "largest_force_left_ev_angstrom": 0.425, "structure_from_learned_potential": {"lattice_angstrom": [[9.228, 5.328, 0.0], [-9.228, 5.328, 0.0], [0.0, 0.0, 49.852]], "sites_fractional": [["Si", 0.997, 0.4979, 0.5508], ["Si", 0.1674, 0.833, 0.5498], ["Si", 0.0016, 0.003, 0.5508], ["Si", 0.1628, 0.3307, 0.5512], ["Si", 0.3322, 0.6652, 0.5493], ["Si", 0.3314, 0.1683, 0.5508], ["Si", 0.4986, 0.5012, 0.5483], ["Si", 0.6674, 0.8348, 0.5496], ["Si", 0.4972, 0.0009, 0.5494], ["Si", 0.6653, 0.3393, 0.5498], ["Si", 0.8374, 0.6711, 0.5475], ["Si", 0.8316, 0.1659, 0.549], ["C", 0.1655, 0.6651, 0.5376], ["C", 0.3326, 0.001, 0.5375], ["C", 0.1663, 0.1677, 0.537], ["C", 0.3311, 0.4991, 0.5373], ["C", 0.4994, 0.8342, 0.5372], ["C", 0.4985, 0.3346, 0.537], ["C", 0.6672, 0.6689, 0.5367], ["C", 0.8327, 0.9999, 0.5371], ["C", 0.6645, 0.1694, 0.5379], ["C", 0.8332, 0.5014, 0.5367], ["C", 0.0033, 0.8368, 0.5371], ["C", 0.9977, 0.3323, 0.5374], ["Si", 0.1662, 0.6661, 0.4995], ["Si", 0.333, 0.0002, 0.4994], ["Si", 0.1665, 0.1669, 0.4996], ["Si", 0.3323, 0.4992, 0.4993], ["Si", 0.4998, 0.8336, 0.4992], ["Si", 0.4994, 0.3333, 0.4992], ["Si", 0.6667, 0.6672, 0.4989], ["Si", 0.8336, 0.0002, 0.4993], ["Si", 0.6662, 0.1673, 0.4994], ["Si", 0.8334, 0.4999, 0.4991], ["Si", 0.0012, 0.8345, 0.4992], ["Si", 0.9998, 0.333, 0.4996], ["C", 0.1667, 0.5, 0.4867], ["C", 0.3333, 0.8333, 0.4867], ["C", 0.1667, 1.0, 0.4867], ["C", 0.3333, 0.3333, 0.4867], ["C", 0.5, 0.6667, 0.4867], ["C", 0.5, 0.1667, 0.4867], ["C", 0.6667, 0.5, 0.4867], ["C", 0.8333, 0.8333, 0.4867], ["C", 0.6667, 1.0, 0.4867], ["C", 0.8333, 0.3333, 0.4867], ["C", 0.0, 0.6667, 0.4867], ["C", 0.0, 0.1667, 0.4867], ["Si", 0.1667, 0.5, 0.4487], ["Si", 0.3333, 0.8333, 0.4487], ["Si", 0.1667, 1.0, 0.4487], ["Si", 0.3333, 0.3333, 0.4487], ["Si", 0.5, 0.6667, 0.4487], ["Si", 0.5, 0.1667, 0.4487], ["Si", 0.6667, 0.5, 0.4487], ["Si", 0.8333, 0.8333, 0.4487], ["Si", 0.6667, 1.0, 0.4487], ["Si", 0.8333, 0.3333, 0.4487], ["Si", 0.0, 0.6667, 0.4487], ["Si", 0.0, 0.1667, 0.4487], ["C", 0.1667, 0.6667, 0.436], ["C", 0.3333, 0.0, 0.436], ["C", 0.1667, 0.1667, 0.436], ["C", 0.3333, 0.5, 0.436], ["C", 0.5, 0.8333, 0.436], ["C", 0.5, 0.3333, 0.436], ["C", 0.6667, 0.6667, 0.436], ["C", 0.8333, 0.0, 0.436], ["C", 0.6667, 0.1667, 0.436], ["C", 0.8333, 0.5, 0.436], ["C", 0.0, 0.8333, 0.436], ["C", 0.0, 0.3333, 0.436], ["Si", 0.1667, 0.6667, 0.3982], ["Si", 0.3333, 0.0, 0.3982], ["Si", 0.1667, 0.1667, 0.3982], ["Si", 0.3333, 0.5, 0.3982], ["Si", 0.5, 0.8333, 0.3982], ["Si", 0.5, 0.3333, 0.3982], ["Si", 0.6667, 0.6667, 0.3982], ["Si", 0.8333, 0.0, 0.3982], ["Si", 0.6667, 0.1667, 0.3982], ["Si", 0.8333, 0.5, 0.3982], ["Si", 0.0, 0.8333, 0.3982], ["Si", 0.0, 0.3333, 0.3982], ["C", 1.0, 0.5, 0.3857], ["C", 0.1667, 0.8333, 0.3857], ["C", 0.0, 0.0, 0.3857], ["C", 0.1667, 0.3333, 0.3857], ["C", 0.3333, 0.6667, 0.3857], ["C", 0.3333, 0.1667, 0.3857], ["C", 0.5, 0.5, 0.3857], ["C", 0.6667, 0.8333, 0.3857], ["C", 0.5, 1.0, 0.3857], ["C", 0.6667, 0.3333, 0.3857], ["C", 0.8333, 0.6667, 0.3857], ["C", 0.8333, 0.1667, 0.3857], ["Si", 1.0, 0.5, 0.3477], ["Si", 0.1667, 0.8333, 0.3477], ["Si", 0.0, 0.0, 0.3477], ["Si", 0.1667, 0.3333, 0.3477], ["Si", 0.3333, 0.6667, 0.3477], ["Si", 0.3333, 0.1667, 0.3477], ["Si", 0.5, 0.5, 0.3477], ["Si", 0.6667, 0.8333, 0.3477], ["Si", 0.5, 1.0, 0.3477], ["Si", 0.6667, 0.3333, 0.3477], ["Si", 0.8333, 0.6667, 0.3477], ["Si", 0.8333, 0.1667, 0.3477], ["C", 0.1667, 0.6667, 0.335], ["C", 0.3333, 0.0, 0.335], ["C", 0.1667, 0.1667, 0.335], ["C", 0.3333, 0.5, 0.335], ["C", 0.5, 0.8333, 0.335], ["C", 0.5, 0.3333, 0.335], ["C", 0.6667, 0.6667, 0.335], ["C", 0.8333, 0.0, 0.335], ["C", 0.6667, 0.1667, 0.335], ["C", 0.8333, 0.5, 0.335], ["C", 0.0, 0.8333, 0.335], ["C", 0.0, 0.3333, 0.335], ["H", 0.1667, 0.6667, 0.3136], ["H", 0.3333, 0.0, 0.3136], ["H", 0.1667, 0.1667, 0.3136], ["H", 0.3333, 0.5, 0.3136], ["H", 0.5, 0.8333, 0.3136], ["H", 0.5, 0.3333, 0.3136], ["H", 0.6667, 0.6667, 0.3136], ["H", 0.8333, 0.0, 0.3136], ["H", 0.6667, 0.1667, 0.3136], ["H", 0.8333, 0.5, 0.3136], ["H", 0.0, 0.8333, 0.3136], ["H", 0.0, 0.3333, 0.3136], ["Si", 0.9963, 0.5012, 0.9997], ["Si", 0.1638, 0.8329, 0.9995], ["Si", 0.0011, 0.0052, 0.0008], ["Si", 0.1681, 0.3401, 0.9994], ["Si", 0.3312, 0.6685, 0.0015], ["Si", 0.3332, 0.168, 0.998], ["Si", 0.5007, 0.501, 0.0009], ["Si", 0.666, 0.8338, 0.0006], ["Si", 0.5, 0.0029, 0.9996], ["Si", 0.6665, 0.3344, 0.9987], ["Si", 0.8325, 0.6701, 0.0013], ["Si", 0.8325, 0.1703, 0.9994], ["C", 0.1637, 0.6669, 0.0127], ["C", 0.3309, 0.0005, 0.0118], ["C", 0.168, 0.1717, 0.0116], ["C", 0.3348, 0.5028, 0.0131], ["C", 0.4998, 0.835, 0.0125], ["C", 0.4999, 0.334, 0.0119], ["C", 0.6653, 0.6673, 0.0132], ["C", 0.8325, 0.0028, 0.0125], ["C", 0.6666, 0.1691, 0.0124], ["C", 0.8314, 0.5018, 0.0126], ["C", 0.0004, 0.8371, 0.0129], ["C", 0.9999, 0.3361, 0.012], ["Si", 0.1659, 0.6667, 0.0506], ["Si", 0.3327, 0.0002, 0.05], ["Si", 0.1673, 0.1678, 0.05], ["Si", 0.3336, 0.5002, 0.0508], ["Si", 0.5001, 0.8339, 0.0505], ["Si", 0.5001, 0.3331, 0.0501], ["Si", 0.6662, 0.6664, 0.0509], ["Si", 0.8331, 0.0008, 0.0505], ["Si", 0.6667, 0.1673, 0.0502], ["Si", 0.8328, 0.4998, 0.0504], ["Si", 0.0006, 0.8342, 0.0507], ["Si", 0.9999, 0.3338, 0.0502], ["C", 0.1667, 0.5, 0.063], ["C", 0.3333, 0.8333, 0.063], ["C", 0.1667, 1.0, 0.063], ["C", 0.3333, 0.3333, 0.063], ["C", 0.5, 0.6667, 0.063], ["C", 0.5, 0.1667, 0.063], ["C", 0.6667, 0.5, 0.063], ["C", 0.8333, 0.8333, 0.063], ["C", 0.6667, 1.0, 0.063], ["C", 0.8333, 0.3333, 0.063], ["C", 0.0, 0.6667, 0.063], ["C", 0.0, 0.1667, 0.063], ["Si", 0.1667, 0.5, 0.101], ["Si", 0.3333, 0.8333, 0.101], ["Si", 0.1667, 1.0, 0.101], ["Si", 0.3333, 0.3333, 0.101], ["Si", 0.5, 0.6667, 0.101], ["Si", 0.5, 0.1667, 0.101], ["Si", 0.6667, 0.5, 0.101], ["Si", 0.8333, 0.8333, 0.101], ["Si", 0.6667, 1.0, 0.101], ["Si", 0.8333, 0.3333, 0.101], ["Si", 0.0, 0.6667, 0.101], ["Si", 0.0, 0.1667, 0.101], ["C", 0.1667, 0.6667, 0.1137], ["C", 0.3333, 0.0, 0.1137], ["C", 0.1667, 0.1667, 0.1137], ["C", 0.3333, 0.5, 0.1137], ["C", 0.5, 0.8333, 0.1137], ["C", 0.5, 0.3333, 0.1137], ["C", 0.6667, 0.6667, 0.1137], ["C", 0.8333, 0.0, 0.1137], ["C", 0.6667, 0.1667, 0.1137], ["C", 0.8333, 0.5, 0.1137], ["C", 0.0, 0.8333, 0.1137], ["C", 0.0, 0.3333, 0.1137], ["Si", 0.1667, 0.6667, 0.1515], ["Si", 0.3333, 0.0, 0.1515], ["Si", 0.1667, 0.1667, 0.1515], ["Si", 0.3333, 0.5, 0.1515], ["Si", 0.5, 0.8333, 0.1515], ["Si", 0.5, 0.3333, 0.1515], ["Si", 0.6667, 0.6667, 0.1515], ["Si", 0.8333, 0.0, 0.1515], ["Si", 0.6667, 0.1667, 0.1515], ["Si", 0.8333, 0.5, 0.1515], ["Si", 0.0, 0.8333, 0.1515], ["Si", 0.0, 0.3333, 0.1515], ["C", 1.0, 0.5, 0.164], ["C", 0.1667, 0.8333, 0.164], ["C", 0.0, 0.0, 0.164], ["C", 0.1667, 0.3333, 0.164], ["C", 0.3333, 0.6667, 0.164], ["C", 0.3333, 0.1667, 0.164], ["C", 0.5, 0.5, 0.164], ["C", 0.6667, 0.8333, 0.164], ["C", 0.5, 1.0, 0.164], ["C", 0.6667, 0.3333, 0.164], ["C", 0.8333, 0.6667, 0.164], ["C", 0.8333, 0.1667, 0.164], ["Si", 1.0, 0.5, 0.202], ["Si", 0.1667, 0.8333, 0.202], ["Si", 0.0, 0.0, 0.202], ["Si", 0.1667, 0.3333, 0.202], ["Si", 0.3333, 0.6667, 0.202], ["Si", 0.3333, 0.1667, 0.202], ["Si", 0.5, 0.5, 0.202], ["Si", 0.6667, 0.8333, 0.202], ["Si", 0.5, 1.0, 0.202], ["Si", 0.6667, 0.3333, 0.202], ["Si", 0.8333, 0.6667, 0.202], ["Si", 0.8333, 0.1667, 0.202], ["C", 0.1667, 0.6667, 0.2147], ["C", 0.3333, 0.0, 0.2147], ["C", 0.1667, 0.1667, 0.2147], ["C", 0.3333, 0.5, 0.2147], ["C", 0.5, 0.8333, 0.2147], ["C", 0.5, 0.3333, 0.2147], ["C", 0.6667, 0.6667, 0.2147], ["C", 0.8333, 0.0, 0.2147], ["C", 0.6667, 0.1667, 0.2147], ["C", 0.8333, 0.5, 0.2147], ["C", 0.0, 0.8333, 0.2147], ["C", 0.0, 0.3333, 0.2147], ["H", 0.1667, 0.6667, 0.2361], ["H", 0.3333, 0.0, 0.2361], ["H", 0.1667, 0.1667, 0.2361], ["H", 0.3333, 0.5, 0.2361], ["H", 0.5, 0.8333, 0.2361], ["H", 0.5, 0.3333, 0.2361], ["H", 0.6667, 0.6667, 0.2361], ["H", 0.8333, 0.0, 0.2361], ["H", 0.6667, 0.1667, 0.2361], ["H", 0.8333, 0.5, 0.2361], ["H", 0.0, 0.8333, 0.2361], ["H", 0.0, 0.3333, 0.2361], ["O", 0.834, 0.4937, 0.9235], ["O", 0.0663, 0.101, 0.8112], ["Nb", 0.6546, 0.9979, 0.6041], ["O", 0.7969, 0.5357, 0.8477], ["Nb", 0.5846, 0.7414, 0.7065], ["O", 0.2741, 0.2932, 0.8614], ["O", 0.6707, 0.334, 0.966], ["O", 0.0405, 0.0271, 0.7026], ["O", 0.4852, 0.8096, 0.6231], ["O", 0.4368, 0.6766, 0.9224], ["O", 0.6484, 0.1804, 0.9206], ["Nb", 0.6142, 0.1115, 0.8258], ["O", 0.6403, 0.6461, 0.6243], ["O", 0.5652, 0.5715, 0.7674], ["Nb", 0.3016, 0.9288, 0.8715], ["O", 0.8978, 0.8324, 0.7741], ["O", 0.1795, 0.8284, 0.5827], ["O", 0.7068, 0.8006, 0.7362], ["O", 0.166, 0.6463, 0.6315], ["Nb", 0.7684, 0.6725, 0.757], ["O", 0.9929, 0.0056, 0.9675], ["O", 0.8674, 0.432, 0.6757], ["La", 0.8948, 0.0459, 0.7852], ["O", 0.0031, 0.9639, 0.6464], ["O", 0.3566, 0.6198, 0.6713], ["O", 0.3331, 0.1712, 0.583], ["Nb", 0.4682, 0.6262, 0.61], ["O", 0.9106, 0.4172, 0.7321], ["O", 0.3221, 0.9368, 0.6359], ["Nb", 0.6409, 0.5629, 0.8631], ["O", 0.783, 0.5347, 0.7831], ["La", 0.9798, 0.5345, 0.8801], ["Nb", 0.2988, 0.448, 0.8799], ["La", 0.1678, 0.162, 0.6122], ["O", 0.399, 0.0373, 0.8394], ["O", 0.1486, 0.341, 0.7016], ["Nb", 0.3815, 0.4418, 0.7539], ["O", 0.7527, 0.7557, 0.8697], ["Nb", 0.9761, 0.658, 0.9421], ["O", 0.3057, 0.0342, 0.6976], ["Nb", 0.3542, 0.5209, 0.9466], ["O", 0.1326, 0.6017, 0.7052], ["Nb", 0.2465, 0.1613, 0.702], ["O", 0.5824, 0.4493, 0.8927], ["O", 0.9853, 0.4895, 0.5829], ["La", 0.9292, 0.3838, 0.6236], ["O", 0.4704, 0.6035, 0.8657], ["O", 0.4982, 0.9957, 0.5835], ["O", 0.8032, 0.5106, 0.6302], ["O", 0.9793, 0.5021, 0.9667], ["Nb", 0.939, 0.8746, 0.6773], ["La", 0.297, 0.201, 0.8205], ["O", 0.0895, 0.3346, 0.647], ["O", 0.3256, 0.663, 0.9683], ["Nb", 0.8432, 0.8738, 0.9452], ["O", 0.2457, 0.5106, 0.7514], ["O", 0.7269, 0.1099, 0.6326], ["O", 0.8377, 0.687, 0.9684], ["O", 0.1474, 0.8098, 0.9666], ["O", 0.6773, 0.8263, 0.9678], ["O", 0.8068, 0.1464, 0.5822], ["Nb", 0.2836, 0.7998, 0.6111], ["O", 0.8375, 0.183, 0.9665], ["O", 0.9498, 0.3392, 0.9123], ["O", 0.3118, 0.3403, 0.7841], ["O", 0.3372, 0.2684, 0.7329], ["O", 0.1182, 0.7879, 0.8645], ["Nb", 0.0717, 0.3906, 0.7322], ["O", 0.794, 0.9557, 0.919], ["O", 0.1874, 0.3714, 0.9669], ["O", 0.5114, 0.5171, 0.5816], ["O", 0.6532, 0.0461, 0.8568], ["La", 0.6235, 0.8614, 0.8846], ["O", 0.7346, 0.7895, 0.6791], ["O", 0.1191, 0.6822, 0.9179], ["O", 0.339, 0.1727, 0.9657], ["La", 0.2954, 0.8094, 0.679], ["O", 0.6618, 0.8367, 0.5831], ["La", 0.4851, 0.2645, 0.9296], ["O", 0.3421, 0.6659, 0.5827], ["O", 0.8415, 0.675, 0.5809], ["O", 0.3501, 0.4654, 0.6289], ["O", 0.9295, 0.7897, 0.9235], ["O", 0.0015, 0.2255, 0.7508], ["Nb", 0.9382, 0.554, 0.7025], ["O", 0.3251, 0.0365, 0.9027], ["O", 0.4993, 0.8515, 0.7044], ["O", 0.6627, 0.0235, 0.8006], ["Nb", 0.6987, 0.4256, 0.8138], ["O", 0.013, 0.7481, 0.6814], ["O", 0.7791, 0.3062, 0.8268], ["Nb", 0.8178, 0.2989, 0.9382], ["O", 0.8299, 0.6265, 0.7251], ["O", 0.1588, 0.4848, 0.8692], ["La", 0.3575, 0.8562, 0.9351], ["O", 0.5505, 0.4602, 0.8285], ["O", 0.5451, 0.2398, 0.8039], ["Nb", 0.7089, 0.5367, 0.6039], ["O", 0.4981, 0.9985, 0.9674], ["O", 0.0017, 0.0056, 0.5829], ["O", 0.1565, 0.3264, 0.5833], ["O", 0.3031, 0.3885, 0.9171], ["O", 0.4666, 0.5498, 0.7156], ["O", 0.3881, 0.8313, 0.8845], ["Nb", 0.2517, 0.424, 0.6676], ["O", 0.3122, 0.276, 0.6703], ["O", 0.4969, 0.506, 0.9665], ["O", 0.666, 0.3653, 0.5827]]}, "structure_after_r2scan": {"lattice_angstrom": [[9.228, 5.328, 0.0], [-9.228, 5.328, 0.0], [0.0, 0.0, 49.852]], "sites_fractional": [["Si", 0.9985, 0.4987, 0.5502], ["Si", 0.1669, 0.8324, 0.5494], ["Si", 0.0017, 0.0021, 0.5509], ["Si", 0.1606, 0.329, 0.5515], ["Si", 0.3334, 0.6641, 0.5493], ["Si", 0.3325, 0.1678, 0.5505], ["Si", 0.4981, 0.5005, 0.5488], ["Si", 0.6692, 0.8347, 0.5493], ["Si", 0.4975, 0.9992, 0.5493], ["Si", 0.665, 0.3377, 0.5495], ["Si", 0.836, 0.6692, 0.5479], ["Si", 0.831, 0.1658, 0.5489], ["C", 0.1671, 0.6655, 0.5374], ["C", 0.3329, 0.0003, 0.5374], ["C", 0.1665, 0.1672, 0.5373], ["C", 0.3302, 0.4973, 0.5376], ["C", 0.5004, 0.8332, 0.5373], ["C", 0.4988, 0.3345, 0.5371], ["C", 0.6667, 0.6675, 0.537], ["C", 0.8339, 0.0005, 0.5372], ["C", 0.6639, 0.1683, 0.5378], ["C", 0.8333, 0.5008, 0.5368], ["C", 0.0019, 0.8352, 0.5373], ["C", 0.9974, 0.3321, 0.5374], ["Si", 0.1666, 0.6661, 0.4994], ["Si", 0.3331, 0.0001, 0.4994], ["Si", 0.1665, 0.1669, 0.4997], ["Si", 0.3322, 0.4987, 0.4994], ["Si", 0.5, 0.8333, 0.4992], ["Si", 0.4994, 0.3334, 0.4993], ["Si", 0.6666, 0.6669, 0.499], ["Si", 0.8339, 0.0002, 0.4993], ["Si", 0.666, 0.1672, 0.4993], ["Si", 0.8334, 0.4998, 0.4991], ["Si", 0.0008, 0.8341, 0.4993], ["Si", 0.9997, 0.3328, 0.4995], ["C", 0.1667, 0.5, 0.4867], ["C", 0.3333, 0.8333, 0.4867], ["C", 0.1667, 1.0, 0.4867], ["C", 0.3333, 0.3333, 0.4867], ["C", 0.5, 0.6667, 0.4867], ["C", 0.5, 0.1667, 0.4867], ["C", 0.6667, 0.5, 0.4867], ["C", 0.8333, 0.8333, 0.4867], ["C", 0.6667, 1.0, 0.4867], ["C", 0.8333, 0.3333, 0.4867], ["C", 0.0, 0.6667, 0.4867], ["C", 0.0, 0.1667, 0.4867], ["Si", 0.1667, 0.5, 0.4487], ["Si", 0.3333, 0.8333, 0.4487], ["Si", 0.1667, 1.0, 0.4487], ["Si", 0.3333, 0.3333, 0.4487], ["Si", 0.5, 0.6667, 0.4487], ["Si", 0.5, 0.1667, 0.4487], ["Si", 0.6667, 0.5, 0.4487], ["Si", 0.8333, 0.8333, 0.4487], ["Si", 0.6667, 1.0, 0.4487], ["Si", 0.8333, 0.3333, 0.4487], ["Si", 0.0, 0.6667, 0.4487], ["Si", 0.0, 0.1667, 0.4487], ["C", 0.1667, 0.6667, 0.436], ["C", 0.3333, 0.0, 0.436], ["C", 0.1667, 0.1667, 0.436], ["C", 0.3333, 0.5, 0.436], ["C", 0.5, 0.8333, 0.436], ["C", 0.5, 0.3333, 0.436], ["C", 0.6667, 0.6667, 0.436], ["C", 0.8333, 0.0, 0.436], ["C", 0.6667, 0.1667, 0.436], ["C", 0.8333, 0.5, 0.436], ["C", 0.0, 0.8333, 0.436], ["C", 0.0, 0.3333, 0.436], ["Si", 0.1667, 0.6667, 0.3982], ["Si", 0.3333, 0.0, 0.3982], ["Si", 0.1667, 0.1667, 0.3982], ["Si", 0.3333, 0.5, 0.3982], ["Si", 0.5, 0.8333, 0.3982], ["Si", 0.5, 0.3333, 0.3982], ["Si", 0.6667, 0.6667, 0.3982], ["Si", 0.8333, 0.0, 0.3982], ["Si", 0.6667, 0.1667, 0.3982], ["Si", 0.8333, 0.5, 0.3982], ["Si", 0.0, 0.8333, 0.3982], ["Si", 0.0, 0.3333, 0.3982], ["C", 1.0, 0.5, 0.3857], ["C", 0.1667, 0.8333, 0.3857], ["C", 0.0, 0.0, 0.3857], ["C", 0.1667, 0.3333, 0.3857], ["C", 0.3333, 0.6667, 0.3857], ["C", 0.3333, 0.1667, 0.3857], ["C", 0.5, 0.5, 0.3857], ["C", 0.6667, 0.8333, 0.3857], ["C", 0.5, 1.0, 0.3857], ["C", 0.6667, 0.3333, 0.3857], ["C", 0.8333, 0.6667, 0.3857], ["C", 0.8333, 0.1667, 0.3857], ["Si", 1.0, 0.5, 0.3477], ["Si", 0.1667, 0.8333, 0.3477], ["Si", 0.0, 0.0, 0.3477], ["Si", 0.1667, 0.3333, 0.3477], ["Si", 0.3333, 0.6667, 0.3477], ["Si", 0.3333, 0.1667, 0.3477], ["Si", 0.5, 0.5, 0.3477], ["Si", 0.6667, 0.8333, 0.3477], ["Si", 0.5, 1.0, 0.3477], ["Si", 0.6667, 0.3333, 0.3477], ["Si", 0.8333, 0.6667, 0.3477], ["Si", 0.8333, 0.1667, 0.3477], ["C", 0.1667, 0.6667, 0.335], ["C", 0.3333, 0.0, 0.335], ["C", 0.1667, 0.1667, 0.335], ["C", 0.3333, 0.5, 0.335], ["C", 0.5, 0.8333, 0.335], ["C", 0.5, 0.3333, 0.335], ["C", 0.6667, 0.6667, 0.335], ["C", 0.8333, 0.0, 0.335], ["C", 0.6667, 0.1667, 0.335], ["C", 0.8333, 0.5, 0.335], ["C", 0.0, 0.8333, 0.335], ["C", 0.0, 0.3333, 0.335], ["H", 0.1667, 0.6667, 0.3136], ["H", 0.3333, 0.0, 0.3136], ["H", 0.1667, 0.1667, 0.3136], ["H", 0.3333, 0.5, 0.3136], ["H", 0.5, 0.8333, 0.3136], ["H", 0.5, 0.3333, 0.3136], ["H", 0.6667, 0.6667, 0.3136], ["H", 0.8333, 0.0, 0.3136], ["H", 0.6667, 0.1667, 0.3136], ["H", 0.8333, 0.5, 0.3136], ["H", 0.0, 0.8333, 0.3136], ["H", 0.0, 0.3333, 0.3136], ["Si", 0.9981, 0.5009, 0.0001], ["Si", 0.1666, 0.8318, 0.9999], ["Si", 0.9999, 0.0023, 0.001], ["Si", 0.1643, 0.3338, 0.0008], ["Si", 0.3329, 0.6633, 0.0006], ["Si", 0.3331, 0.1666, 0.9987], ["Si", 0.5004, 0.4977, 0.0012], ["Si", 0.6657, 0.8313, 0.0008], ["Si", 0.4989, 0.0013, 0.9989], ["Si", 0.6678, 0.3329, 0.9986], ["Si", 0.8328, 0.6676, 0.0008], ["Si", 0.8323, 0.1681, 0.9999], ["C", 0.1669, 0.6654, 0.0125], ["C", 0.3318, 0.9995, 0.012], ["C", 0.1665, 0.1678, 0.0122], ["C", 0.3336, 0.4983, 0.0132], ["C", 0.4992, 0.8331, 0.012], ["C", 0.5011, 0.3322, 0.0121], ["C", 0.6656, 0.6651, 0.013], ["C", 0.8321, 0.0006, 0.0126], ["C", 0.6658, 0.1665, 0.0123], ["C", 0.8323, 0.5007, 0.0124], ["C", 0.0007, 0.8348, 0.0126], ["C", 0.9989, 0.3346, 0.0126], ["Si", 0.1667, 0.6663, 0.0504], ["Si", 0.333, 1.0, 0.05], ["Si", 0.1668, 0.1667, 0.0503], ["Si", 0.3333, 0.4995, 0.0508], ["Si", 0.4998, 0.8335, 0.0502], ["Si", 0.5005, 0.3328, 0.0501], ["Si", 0.6663, 0.6659, 0.0508], ["Si", 0.8328, 0.0003, 0.0505], ["Si", 0.6662, 0.1666, 0.0501], ["Si", 0.8327, 0.4998, 0.0503], ["Si", 0.0005, 0.8337, 0.0505], ["Si", 0.9996, 0.3337, 0.0505], ["C", 0.1667, 0.5, 0.063], ["C", 0.3333, 0.8333, 0.063], ["C", 0.1667, 1.0, 0.063], ["C", 0.3333, 0.3333, 0.063], ["C", 0.5, 0.6667, 0.063], ["C", 0.5, 0.1667, 0.063], ["C", 0.6667, 0.5, 0.063], ["C", 0.8333, 0.8333, 0.063], ["C", 0.6667, 1.0, 0.063], ["C", 0.8333, 0.3333, 0.063], ["C", 0.0, 0.6667, 0.063], ["C", 0.0, 0.1667, 0.063], ["Si", 0.1667, 0.5, 0.101], ["Si", 0.3333, 0.8333, 0.101], ["Si", 0.1667, 1.0, 0.101], ["Si", 0.3333, 0.3333, 0.101], ["Si", 0.5, 0.6667, 0.101], ["Si", 0.5, 0.1667, 0.101], ["Si", 0.6667, 0.5, 0.101], ["Si", 0.8333, 0.8333, 0.101], ["Si", 0.6667, 1.0, 0.101], ["Si", 0.8333, 0.3333, 0.101], ["Si", 0.0, 0.6667, 0.101], ["Si", 0.0, 0.1667, 0.101], ["C", 0.1667, 0.6667, 0.1137], ["C", 0.3333, 0.0, 0.1137], ["C", 0.1667, 0.1667, 0.1137], ["C", 0.3333, 0.5, 0.1137], ["C", 0.5, 0.8333, 0.1137], ["C", 0.5, 0.3333, 0.1137], ["C", 0.6667, 0.6667, 0.1137], ["C", 0.8333, 0.0, 0.1137], ["C", 0.6667, 0.1667, 0.1137], ["C", 0.8333, 0.5, 0.1137], ["C", 0.0, 0.8333, 0.1137], ["C", 0.0, 0.3333, 0.1137], ["Si", 0.1667, 0.6667, 0.1515], ["Si", 0.3333, 0.0, 0.1515], ["Si", 0.1667, 0.1667, 0.1515], ["Si", 0.3333, 0.5, 0.1515], ["Si", 0.5, 0.8333, 0.1515], ["Si", 0.5, 0.3333, 0.1515], ["Si", 0.6667, 0.6667, 0.1515], ["Si", 0.8333, 0.0, 0.1515], ["Si", 0.6667, 0.1667, 0.1515], ["Si", 0.8333, 0.5, 0.1515], ["Si", 0.0, 0.8333, 0.1515], ["Si", 0.0, 0.3333, 0.1515], ["C", 1.0, 0.5, 0.164], ["C", 0.1667, 0.8333, 0.164], ["C", 0.0, 0.0, 0.164], ["C", 0.1667, 0.3333, 0.164], ["C", 0.3333, 0.6667, 0.164], ["C", 0.3333, 0.1667, 0.164], ["C", 0.5, 0.5, 0.164], ["C", 0.6667, 0.8333, 0.164], ["C", 0.5, 1.0, 0.164], ["C", 0.6667, 0.3333, 0.164], ["C", 0.8333, 0.6667, 0.164], ["C", 0.8333, 0.1667, 0.164], ["Si", 1.0, 0.5, 0.202], ["Si", 0.1667, 0.8333, 0.202], ["Si", 0.0, 0.0, 0.202], ["Si", 0.1667, 0.3333, 0.202], ["Si", 0.3333, 0.6667, 0.202], ["Si", 0.3333, 0.1667, 0.202], ["Si", 0.5, 0.5, 0.202], ["Si", 0.6667, 0.8333, 0.202], ["Si", 0.5, 1.0, 0.202], ["Si", 0.6667, 0.3333, 0.202], ["Si", 0.8333, 0.6667, 0.202], ["Si", 0.8333, 0.1667, 0.202], ["C", 0.1667, 0.6667, 0.2147], ["C", 0.3333, 0.0, 0.2147], ["C", 0.1667, 0.1667, 0.2147], ["C", 0.3333, 0.5, 0.2147], ["C", 0.5, 0.8333, 0.2147], ["C", 0.5, 0.3333, 0.2147], ["C", 0.6667, 0.6667, 0.2147], ["C", 0.8333, 0.0, 0.2147], ["C", 0.6667, 0.1667, 0.2147], ["C", 0.8333, 0.5, 0.2147], ["C", 0.0, 0.8333, 0.2147], ["C", 0.0, 0.3333, 0.2147], ["H", 0.1667, 0.6667, 0.2361], ["H", 0.3333, 0.0, 0.2361], ["H", 0.1667, 0.1667, 0.2361], ["H", 0.3333, 0.5, 0.2361], ["H", 0.5, 0.8333, 0.2361], ["H", 0.5, 0.3333, 0.2361], ["H", 0.6667, 0.6667, 0.2361], ["H", 0.8333, 0.0, 0.2361], ["H", 0.6667, 0.1667, 0.2361], ["H", 0.8333, 0.5, 0.2361], ["H", 0.0, 0.8333, 0.2361], ["H", 0.0, 0.3333, 0.2361], ["O", 0.866, 0.5029, 0.9221], ["O", 0.0988, 0.0784, 0.8155], ["Nb", 0.6587, 0.9902, 0.6037], ["O", 0.8179, 0.4881, 0.8491], ["Nb", 0.5778, 0.7015, 0.6994], ["O", 0.3329, 0.2995, 0.8633], ["O", 0.6767, 0.3333, 0.9658], ["O", 0.0472, 0.9922, 0.7022], ["O", 0.4921, 0.8062, 0.6229], ["O", 0.389, 0.6029, 0.918], ["O", 0.6806, 0.1922, 0.9199], ["Nb", 0.6488, 0.1031, 0.8217], ["O", 0.6281, 0.6246, 0.6258], ["O", 0.5813, 0.5205, 0.7604], ["Nb", 0.3516, 0.9151, 0.8711], ["O", 0.8957, 0.8228, 0.7703], ["O", 0.1773, 0.8282, 0.5825], ["O", 0.6961, 0.7406, 0.7298], ["O", 0.1869, 0.6517, 0.631], ["Nb", 0.7882, 0.6556, 0.7527], ["O", 0.9884, 0.0023, 0.9674], ["O", 0.8596, 0.409, 0.6753], ["La", 0.926, 0.0358, 0.79], ["O", 0.0236, 0.9493, 0.6464], ["O", 0.4085, 0.6221, 0.6663], ["O", 0.3366, 0.1709, 0.5828], ["Nb", 0.4581, 0.6105, 0.6121], ["O", 0.945, 0.4156, 0.7308], ["O", 0.3424, 0.9404, 0.6336], ["Nb", 0.6734, 0.5391, 0.8644], ["O", 0.8138, 0.5368, 0.7823], ["La", 0.022, 0.5222, 0.8823], ["Nb", 0.3511, 0.4497, 0.8838], ["La", 0.1743, 0.1576, 0.6119], ["O", 0.4447, 0.0323, 0.8396], ["O", 0.153, 0.2961, 0.7035], ["Nb", 0.3926, 0.4012, 0.7499], ["O", 0.8048, 0.7295, 0.8694], ["Nb", 0.0033, 0.6704, 0.9414], ["O", 0.3147, 0.021, 0.6897], ["Nb", 0.3348, 0.472, 0.9471], ["O", 0.1582, 0.5554, 0.6954], ["Nb", 0.2489, 0.1399, 0.6975], ["O", 0.596, 0.4339, 0.8946], ["O", 0.9935, 0.4959, 0.5825], ["La", 0.9388, 0.3744, 0.6204], ["O", 0.5202, 0.6034, 0.8661], ["O", 0.4984, 0.9889, 0.5834], ["O", 0.8145, 0.506, 0.6288], ["O", 0.9863, 0.5046, 0.9669], ["Nb", 0.9538, 0.8455, 0.6758], ["La", 0.336, 0.2015, 0.8222], ["O", 0.0928, 0.3552, 0.6524], ["O", 0.3349, 0.6469, 0.9675], ["Nb", 0.8437, 0.8599, 0.9462], ["O", 0.2583, 0.477, 0.7505], ["O", 0.7441, 0.0945, 0.6325], ["O", 0.8394, 0.6831, 0.9676], ["O", 0.155, 0.8099, 0.967], ["O", 0.6758, 0.8222, 0.9679], ["O", 0.806, 0.1497, 0.5822], ["Nb", 0.2931, 0.8023, 0.6084], ["O", 0.8408, 0.1821, 0.9672], ["O", 0.9864, 0.344, 0.9162], ["O", 0.326, 0.3031, 0.7805], ["O", 0.3508, 0.2311, 0.7289], ["O", 0.1749, 0.7648, 0.8632], ["Nb", 0.0825, 0.3566, 0.7329], ["O", 0.7714, 0.918, 0.9188], ["O", 0.1688, 0.3484, 0.9677], ["O", 0.5072, 0.5139, 0.5823], ["O", 0.7193, 0.0588, 0.8515], ["La", 0.689, 0.8637, 0.8762], ["O", 0.7497, 0.7581, 0.6762], ["O", 0.1505, 0.6895, 0.9188], ["O", 0.3363, 0.1742, 0.9666], ["La", 0.3217, 0.8016, 0.6735], ["O", 0.6721, 0.84, 0.5829], ["La", 0.4868, 0.2345, 0.9312], ["O", 0.345, 0.6644, 0.5829], ["O", 0.8355, 0.6698, 0.5814], ["O", 0.3296, 0.444, 0.6282], ["O", 0.953, 0.7999, 0.9242], ["O", 0.0039, 0.1982, 0.7534], ["Nb", 0.9684, 0.5359, 0.6989], ["O", 0.3543, 0.0091, 0.9025], ["O", 0.5139, 0.8292, 0.702], ["O", 0.6743, 0.9939, 0.7974], ["Nb", 0.7358, 0.4179, 0.8122], ["O", 0.0426, 0.7282, 0.679], ["O", 0.8201, 0.2919, 0.8169], ["Nb", 0.8409, 0.3095, 0.9394], ["O", 0.8782, 0.6243, 0.7234], ["O", 0.2009, 0.4667, 0.872], ["La", 0.3996, 0.8328, 0.9341], ["O", 0.5927, 0.4592, 0.8278], ["O", 0.573, 0.2339, 0.8037], ["Nb", 0.708, 0.5276, 0.6042], ["O", 0.4932, 0.9992, 0.9665], ["O", 0.0042, 0.0048, 0.5831], ["O", 0.1472, 0.3207, 0.5839], ["O", 0.3201, 0.3422, 0.9192], ["O", 0.446, 0.5099, 0.7099], ["O", 0.4589, 0.8368, 0.8844], ["Nb", 0.2574, 0.4275, 0.671], ["O", 0.3025, 0.2672, 0.6673], ["O", 0.4941, 0.4965, 0.9672], ["O", 0.6657, 0.3594, 0.5828]]}, "definitions": "The barrier for holes is the channel's valence edge less the insulator's, and that for electrons is the insulator's conduction edge less the channel's. By our own rule, the glass's valence edge passes over one filled level for every 20 anions, which in oxides usually puts it 0.2 to 0.7 eV under the highest, and with nitrogen can put it further. Its conduction edge passes over up to as many empty levels that are spread over fewer than ten atoms.", "run_times": ["r²SCAN and HSE06 on the channel's crystal (8 atoms): 8 s on 16 vCPUs (Intel Xeon).", "melt, quench and vibrations of the glass with PET-MAD, 6 runs (96 atoms): 1,632 to 2,655 s each on 4 vCPUs (AMD EPYC).", "r²SCAN relaxation of the glass in the DFT code, 6 runs (96 atoms): 173 to 681 s each on 16 vCPUs (AMD EPYC, Intel Xeon).", "levels of the glass in the DFT code, once with HSE06 and twice with dielectric-dependent PBE0, 6 runs (96 atoms): 316 to 1,322 s each on 16 vCPUs (AMD EPYC, Intel Xeon).", "melt and quench of the insulator on the channel with PET-MAD, 10 runs (276 atoms): 1,242 to 2,063 s each on 16 vCPUs (AMD EPYC).", "r²SCAN relaxation of the stack in the DFT code, 10 runs (372 atoms): 257 to 844 s each on 16 vCPUs (AMD EPYC, Intel Xeon)."]}